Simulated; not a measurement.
{"formula": "KCo(HCO2)3", "space_group": "P6_322", "property": "dielectric response", "method": {"name": "r²SCAN+U (U = 2.3 eV on Co) finite displacements for the vibrations and the Born charges, by forces and Berry phases, and HSE06 perturbation theory for the electronic permittivity, at 0 K, in its magnetic order", "program": "dft", "known_error": "In our tests of this method on magnetic insulators in which HSE06 gave a value, most of them with a U, the electronic permittivity was typically 5% from the measured one (12 crystals, whose mean errors reached 10%), and the static one typically 7% (15, many measured at room temperature, whose mean errors reached 21%), but no tested crystal was molecular or hydrogen-bonded."}, "notes": ["Perturbation theory here doesn't take r²SCAN with spin, so the electronic permittivity is HSE06's, on the same structure.", "Harmonic stretches of bonds to H lie several per cent above the real ones.", "Any group that turns in the real crystal, and would add to the static permittivity, is held here in one orientation.", "The indices and the reflectance, at normal incidence, hold well below the gap and above the vibrations, and the polarisability is by Clausius and Mossotti's relation. A single permittivity is a mean over directions, and the single index and the reflectance follow from the mean electronic permittivity. The principal indices are listed lowest first, and the birefringence is their spread.", "Tensors have x along a and y in the plane of a and b, and a Born tensor is that of the atom at its site's listed position, with a row for each direction of the field.", "The listed frequencies are harmonic, at Γ and transverse, with each degenerate set given once. Stability away from Γ wasn't calculated.", "The static permittivity is for a cell that keeps its shape, so it leaves out any part from a piezoelectric strain.", "The remaining notes are on the crystal's structure and ground state.", "In our tests on oxides, the gap in r²SCAN with a U missed measured ones by 0.5 eV on average, and was about as often too wide as too narrow.", "r²SCAN+U can choose the wrong magnetic order, or give one to a crystal that really has none."], "caution": "Some of these results are doubtful; see the notes after them.", "structure": {"cell": {"a": 7.049, "c": 8.442}, "sites": [["K", "2b", 0, 0, 0.25], ["Co", "2c", "1/3", "2/3", 0.25], ["H", "6g", 0.5946, 0, 0], ["C", "6g", 0.4389, 0, 0], ["O", "12i", 0.0993, 0.4049, 0.1105]], "relaxed_in": "r²SCAN+U (U = 2.3 eV on Co)", "starting_structure": "a measured one from the Crystallography Open Database"}, "values": {"static_permittivity": 5.8, "electronic_permittivity": 2.27, "ionic_permittivity": 3.54, "refractive_index": 1.51, "principal_refractive_indices": [1.482, 1.482, 1.551], "birefringence": 0.069, "reflectance_below_the_gap": 0.041, "electronic_polarisability_Å3_per_formula_unit": 12.9, "static_permittivity_tensor": [[4.88, 0, 0], [0, 4.88, 0], [0, 0, 7.65]], "electronic_permittivity_tensor": [[2.2, 0, 0], [0, 2.2, 0], [0, 0, 2.41]], "born_charges_e": [{"site": "K", "mean": 1.21, "tensor": [[1.26, 0, 0], [0, 1.26, 0], [0, 0, 1.11]]}, {"site": "Co", "mean": 2.28, "tensor": [[2.11, 0, 0], [0, 2.11, 0], [0, 0, 2.64]]}, {"site": "H", "mean": 0.05, "tensor": [[-0.13, 0, 0], [0, 0.22, 0.01], [0, 0.03, 0.05]]}, {"site": "C", "mean": 1.54, "tensor": [[1.04, 0, 0], [0, 1.27, -1.75], [0, -1.36, 2.3]]}, {"site": "O", "mean": -1.37, "tensor": [[-1.45, 0.09, -0.94], [-0.34, -0.88, -0.4], [-0.99, 0.01, -1.8]]}], "infrared_active_frequencies_cm-1": [58, 71, 123, 126, 162, 190, 191, 215, 262, 289, 297, 308, 801, 1080, 1084, 1386, 1401, 1402, 1580, 1595, 3032], "permittivity_that_each_adds": [0.3, 0.96, 0.24, 0.49, 0.15, 0.19, 0.18, 0.18, 0.03, 0.21, 0.35, 0.03, 0.02, 0.0, 0.0, 0.03, 0.01, 0.01, 0.11, 0.06, 0.0], "other_optical_frequencies_cm-1": [63, 78, 82, 111, 117, 166, 167, 170, 177, 191, 217, 222, 246, 256, 257, 314, 315, 349, 792, 798, 800, 1080, 1084, 1377, 1383, 1385, 1395, 1406, 1592, 1688, 3031, 3032, 3033], "highest_polar_longitudinal_frequency_cm-1": 3033}, "ground_state": {"method": "r²SCAN+U", "program": "dft", "energy_above_hull_meV_per_atom": 120, "magnetic_order": "antiferromagnetic"}, "notes_on_the_results": {"notes": ["Of the 3.54 that the ions add to the mean permittivity, 0.96 comes from the vibration at 71 cm⁻¹ (kinetic energy 75% K and 16% O), 0.49 from that at 126 cm⁻¹ (75% K and 11% O) and 0.35 from that at 297 cm⁻¹ (77% O and 17% Co). The lowest vibration that adds 0.1 or more is at 58 cm⁻¹ (46% C, 26% O and 23% H), and adds 0.30. The polar vibrations' mean frequency, weighted by what each adds and taken over inverse squares, is 100 cm⁻¹.", "The lowest optical vibration's kinetic energy is 46% C, 26% O and 23% H, and the highest one's 92% H.", "The lowest vibration at Γ, at 58 cm⁻¹, is too near zero to tell whether the crystal would distort.", "For comparison, the crystal was relaxed again and calculated wholly in PBEsol, with a U of 3.32 eV on Co. Its volume there is 0.6% smaller. Its gap on the k-mesh is then 3.13 eV. That gives a mean electronic permittivity of 2.50 and a static one of 5.73, with the lowest vibration at 73 cm⁻¹. That relaxation, and any run in PBEsol with phonons or Berry phases, count in this record's times, but not in its values.", "The remaining notes are on the crystal's structure and ground state.", "The lowest calculated mixture of competing phases rests on the fitted energy of Co, with which that metal's compounds are usually off by 0.1 eV for each of its atoms, and seldom by over 0.3. Alloys and other metal-rich compounds of Co are left out in r²SCAN+U, and one of them might lower the mixture."]}, "run_times": {"this_property": ["r²SCAN+U finite-difference Γ-point phonons with their ground state (28 atoms, 48 k-points, spin-polarised): 16 min on 16 vCPUs (Intel Xeon).", "r²SCAN+U single point with Berry-phase polarisation (28 atoms, 48 k-points, spin-polarised): 31 s on 4 vCPUs (Intel Xeon).", "r²SCAN+U single point with Berry-phase polarisation, 14 runs (28 atoms, 48 k-points, spin-polarised): 25 to 72 s each on 16 vCPUs (Intel Xeon), summing to 10 min.", "HSE06 single point (28 atoms, 2×2×2 k-mesh, spin-polarised): 42 s on 16 vCPUs (Intel Xeon).", "HSE06 DFPT permittivity and Born charges with their ground state (28 atoms, 2×2×2 k-mesh, further k-points of its own for the field's response, spin-polarised): 2.5 min on 32 vCPUs (Intel Xeon).", "PBEsol+U single point, 2 runs (28 atoms, 48 k-points, spin-polarised): 19 to 22 s each on 4 vCPUs (AMD EPYC).", "PBEsol+U single point (28 atoms, 135 k-points, spin-polarised): 19 s on 16 vCPUs (AMD EPYC).", "PBEsol+U search for the lowest filling of the orbitals (28 atoms, 2×2×2 k-mesh, spin-polarised, light settings): 30 s on 4 vCPUs (AMD EPYC).", "PBEsol+U relaxation (28 atoms, 48 k-points, spin-polarised, 6 steps): 17 s on 16 vCPUs (AMD EPYC).", "PBEsol+U single point with band energies, 3 runs (28 atoms, 135 k-points, spin-polarised): from 17 s (bands at 6 k-points) to 33 s (bands at 40 k-points) on 16 vCPUs (AMD EPYC), summing to 79 s.", "PBEsol+U DFPT Γ-point phonons, permittivity and Born charges with their ground state (28 atoms, 48 k-points, spin-polarised): 45 min on 16 vCPUs (Intel Xeon).", "Together these used 21 vCPU-hours."]}}